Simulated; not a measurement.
{"formula": "Pt2InAl", "space_group": "Pmmm", "property": "Bader charges", "method": {"name": "r²SCAN, with Bader's analysis of the density", "program": "our DFT code", "known_error": "In our tests on over 100 crystals, our DFT code's and VASP's mean charges of an element differed by 0.01 e in the median, and by about 0.3 e at most, in perchlorates, where our DFT code's match a calculation with all the electrons."}, "notes": ["A Bader charge is not an oxidation state: in a salt it's usually smaller, and in an alloy it also counts how the atoms share the space.", "Our own script averages the atoms' charges, and gives any maximum of the density on a bond between two like atoms of a non-metal or metalloid to those atoms.", "Electrons between the atoms, as in an electride, count as an atom's unless the density has a maximum there.", "The values leave out spin–orbit coupling."], "structure": {"cell": {"a": 2.868, "b": 3.253, "c": 6.9}, "sites": [["Pt", "2q", 0, 0, 0.2871], ["In", "1f", 0.5, 0.5, 0], ["Al", "1h", 0.5, 0.5, 0.5]], "relaxed_in": "r²SCAN", "starting_structure": "a calculated one from the Alexandria database"}, "values": {"mean_charges_e": {"Pt": -1.49, "In": 0.75, "Al": 2.23}, "mean_basin_volumes_Å3": {"Pt": 22.0, "In": 15.7, "Al": 4.7}}, "ground_state": {"method": "r²SCAN", "program": "our DFT code", "energy_above_hull_meV_per_atom": 101, "magnetic_order": "none"}, "notes_on_the_results": {"notes": ["The remaining notes are on the crystal's structure and ground state.", "The crystal's relaxation began in space group P2/m with 4 atoms in the primitive cell, and ended within 0.03 Å of the higher symmetry of space group Pmmm."]}, "run_times": {"this_property": ["Our DFT code, r²SCAN single point with Bader charges (4 atoms, 3,136 k-points): 34 s on 4 vCPUs (Intel Xeon)."]}}